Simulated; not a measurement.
{"title": "H• breaking the Si–Ge back bond of (*Ge)(*GeCl)(*Si)SiCl, from the Si side, on Si₀.₅Ge₀.₅(100)-(2×1), with one Cl on each dimer atom", "sort": "a radical's attack on a back bond", "process": "chemical etching, by neutral molecules or atoms in a vacuum, with no ions, light or solvent", "equation": "(*Ge)(*GeCl)(*Si)SiCl + H(g) → Si49–H81–Ge41, with the radical bridging the two atoms whose bond has parted", "notation": "A star marks an atom that is bound to the rest of the solid, a dot a dangling bond, and (g) one molecule or atom in the gas.", "surface": "Si₀.₅Ge₀.₅(100)-(2×1), with one Cl on each dimer atom.", "molecules": ["H, hydrogen atom"], "series": [{"series": "A radical breaks one of a surface atom's bonds (the surface: Si₀.₅Ge₀.₅(100)-(2×1), with one Cl on each dimer atom; the site: 1; the bond: to *Ge (a back bond); the atom's end groups: Cl; the atom's bonds to the solid: 3; the atom that the radical attacks: the reacting one)", "what_changes": "the etchant", "here": "H"}, {"series": "A radical breaks one of a surface atom's bonds (the etchant: H; the surface: Si₀.₅Ge₀.₅(100)-(2×1), with one Cl on each dimer atom; the site: 1; the atom's end groups: Cl; the atom's bonds to the solid: 3; the atom that the radical attacks: the reacting one; the kind of bond: one to the solid)", "what_changes": "the bond", "here": "to *Ge (a back bond)"}, {"series": "A radical breaks one of a surface atom's bonds (the etchant: H; the atom's end groups: Cl; the atom's bonds to the solid: 3; the atom that the radical attacks: the reacting one; the kind of bond: one to the solid)", "what_changes": "the surface and its site, and where an atom has unlike bonds the one that breaks", "here": "Si₀.₅Ge₀.₅(100)-(2×1), with one Cl on each dimer atom; site 1; (*Ge)(*GeCl)(*Si)SiCl; bond to *Ge (a back bond)"}, {"series": "A radical breaks one of a surface atom's bonds (the etchant: H; the surface: Si₀.₅Ge₀.₅(100)-(2×1), with one Cl on each dimer atom; the site: 1; the atom's end groups at first: Cl; the atom that the radical attacks: the reacting one; the kind of bond: one to the solid; the earlier steps' gas: Cl₂)", "what_changes": "the number of earlier steps on that atom, and where an atom has unlike bonds the one that breaks", "here": "0, (*Ge)(*GeCl)(*Si)SiCl, bond to *Ge (a back bond)"}, {"series": "A radical breaks one of a surface atom's bonds (the etchant: H; the surface: Si₀.₅Ge₀.₅(100)-(2×1), with one X on each dimer atom; the site: atom 49, (*Ge)(*GeX)(*Si)SiX; the bond: to *Ge (a back bond); the atom's end groups: X; the atom's bonds to the solid: 3; the atom that the radical attacks: the reacting one)", "what_changes": "the halogen X", "here": "Cl"}], "method": {"slab": "The slab was cut from the bulk crystal, with 7 atomic layers and an H-capped back. The lowest 2 layers and their H are held. For this record DFT relaxed all but the 32 held atoms of the slab's 80 (Ge₂₈Si₂₈H₁₆Cl₈), in a periodic cell of 11.07 by 11.07 Å at 90° (1.22 nm²) that is 25 Å high.", "dft": "Plane-wave PAW DFT, with a cutoff of 510 eV (around which the plane waves fade out), a 2×2 mesh of k-points shifted from Γ by 0.5 and 0.5 of a step, Gaussian smearing of 0.01 eV and a dipole correction. Each gas is one molecule in a box, at the same cutoff. Structures were converged on r²SCAN+rVV10's own forces, to 0.03 eV/Å unless a doubt says otherwise, by our optimiser, in which a learned potential only chooses the next point. Each energy is then a single point with a search for lower electronic states, magnetic ones included. The values in HSE06-D3(BJ), rev-vdW-DF2, RPBE and ωB97M-V are such single points on r²SCAN+rVV10's structures, and not those methods' own minima or saddles. RPBE has no dispersion term, so can put a state that dispersion binds, as it does a large adsorbed molecule, far too high.", "search": "Paths were searched with the potential PET-MAD (PET-MAD-S 1.6, learned from r²SCAN without spin), with D3(BJ) added. From 1 choice of reacting atoms it relaxed 80 poses with the bonds half made, tried to climb from 4 of them to saddles, and drove the bonds from 26 other starts, and found 0 paths. One of the lowest paths was then tried in DFT. A path, or another reaction altogether, may exist. Beside those counts, a second search from 23 new starts, with another learned potential, offered DFT one further path. Paths that begin after some other reaction were refused. Products with no other broken bond were also sought from every side of the bond. In a further try DFT led the etchant to the bond along 5 open lines, which PET-MAD had helped to choose. On a line, one of the etchant's atoms was held near points 0.2 Å apart while the rest relaxed roughly, and was then let go. Saddles were sought freely from the humps of any line that ended as asked. Of 5 starts, 1 gave the step's new bonds with no other change, and 4 took the etchant to another atom or bond. That gave no whole path that could be used.", "zero_point_terms": "They are harmonic, from the vibrations of 9 atoms at and around the reacting bonds, with all the others held.", "warnings": "The optimiser's points go through the program's interface for dynamics, which can warn of a trajectory's energy whenever the search jumps to an unrelated structure. A real change of electronic state at a given structure shows against its single point, and is then listed as a doubt."}, "known_errors": ["For five abstractions of H from silanes and germane by H or Br atoms in the gas, whose measured activation energies are 0.03 to 0.22 eV, r²SCAN+rVV10 and HSE06-D3(BJ) gave no barrier, and CCSD(T) on r²SCAN+rVV10's paths was 67% too low, so all missed our mark. The highest step of one atom's removal didn't predict the measured activation energies of eight whole etches of Si and SiO₂, and missed our mark. Three of those, all by halogens or their atoms, had a stage for which no path to a stable product was found, and the other five were off by 0.8 eV on average (about 80%).", "In a random 44 steps with a whole barrier, a harder search from another seed moved that by a mean 0.04 eV (3%), and lowered no highest saddle by over 0.05 eV, but in two it found only a barrier 0.3 or 0.5 eV (5 or 48%) higher. Of eight with a partial or stray path, it lowered one by 1.05 eV (75% of those barriers' mean). Of 11 with no barrier, it gave a saddle in one. ", "Energies are electronic ones, extrapolated to no smearing, with no zero-point, thermal or entropy terms and no spin–orbit coupling. They hold for this slab and coverage, and the slab's size wasn't varied for this case.", "So the lack of a path doesn't show that this step is hard."], "doubts": ["Semilocal DFT spreads an unpaired electron too widely, which usually lowers a radical's barriers, and can remove them.", "The alloy is one random arrangement, with each layer half Ge and every dimer Si–Ge, whereas Ge gathers at a real face.", "Some of these results are doubtful; see the notes after them."], "reacting_bonds": {"mechanism_searched": "The radical binds to the reacting Si atom, and the bond parts. An attack on the bond's other atom is another step.", "where_the_product's_search_began": "directly", "bonds_to_form": ["Si49–H81"], "bonds_to_break": ["Si49–Ge41"]}, "outcome": "No path for this step was found, so the barrier is unknown. The search ended thus: “The etchant had already reacted where the path began.” The product is the lowest that a separate search with the potential found, relaxed by DFT. That was the first search's, and a lower one was then found. One line along which DFT led the etchant ended with the step's bonds made and parted, but only after the etchant had bound to another atom and been led on from there.", "values": [{"quantity": "barrier", "definition": "No path was found.", "eV": null}, {"quantity": "adsorption energy", "definition": "The energy of the adsorbed complex less that of the reactants apart. It's negative where the gas binds, before it reacts. Only places near the reacting sites were searched.", "eV": {"r²SCAN+rVV10": -0.07, "HSE06-D3(BJ)": -0.02, "rev-vdW-DF2": -0.07, "RPBE": 0.1}, "agreement": "The slab's 3 methods with dispersion agree on the sign, and span 0.05 eV. RPBE, without dispersion, has the opposite sign to r²SCAN+rVV10.", "zero_point_term_to_add_eV": {"r²SCAN+rVV10": 0.03}}, {"quantity": "reaction energy", "definition": "The energy of the surface after the step less that of the reactants apart. It's negative where the step releases energy.", "eV": {"r²SCAN+rVV10": -0.73, "HSE06-D3(BJ)": -0.58, "rev-vdW-DF2": -0.87, "RPBE": -0.56}, "agreement": "The slab's 3 methods with dispersion agree on the sign, and span 0.29 eV, or 40% of r²SCAN+rVV10's value. RPBE, without dispersion, has the same sign as r²SCAN+rVV10.", "zero_point_term_to_add_eV": {"r²SCAN+rVV10": 0.15}}, {"quantity": "reaction energy to the lowest product found", "definition": "The step's energy, to the lowest product found, which DFT had met while it tried other paths or forms, at this or a like site, and relaxed again here. No path to that product is given. This case's series take this value. Its route or site: directly. In it Ge41 is bonded to Ge36, Ge33 and Ge56; Si49 is bonded to H81, Cl73, Si42 and Ge52; H81 is bonded to Si49. Unlike in the equation, its radical doesn't bridge the parted bond.", "eV": {"r²SCAN+rVV10": -1.09, "HSE06-D3(BJ)": -0.98, "rev-vdW-DF2": -1.24, "RPBE": -0.86}, "agreement": "The slab's 3 methods with dispersion agree on the sign, and span 0.26 eV, or 24% of r²SCAN+rVV10's value. RPBE, without dispersion, has the same sign as r²SCAN+rVV10."}], "states": {"about": "All of these are r²SCAN+rVV10's, unless a key names another method. An atom's number is its place in the cell, and a bonded neighbour is any atom within about 1.3 times the sum of the covalent radii, which at a saddle can be a mere contact. Energies count from the surface before the step, with any arriving gas far away. Bader's charges are left out where their basins were doubtful, and on a slab with covalent bonds between like atoms, where their signs can mislead. Löwdin's are on another scale, and are too positive by the electrons that their orbitals miss, as their mean shows. Atoms' moments are Hirshfeld's. A slab's gap and edges are those of the whole thin slab at its k-points, surface states and underside included, so they aren't the material's own. Those points omit Γ, so they can overstate even the slab's gap, and serve only to compare states. The dipole is the whole cell's, and is positive where its positive end is on top.", "in_order": [{"state": "the surface before the step", "is": "a minimum", "lengths_Å": {"Si49–Ge41": 2.39}, "bonded_neighbours_Å": {"Ge41": "Si49 2.39, Ge36 2.44, Ge56 2.44, Ge33 2.44", "Si49": "Cl73 2.05, Si42 2.36, Ge41 2.39, Ge52 2.47"}, "loewdin_charges_e": {"Ge41": -0.03, "Si49": 0.42, "mean of all atoms": 0.04}, "gap_eV": {"r²SCAN+rVV10": 1.48, "HSE06-D3(BJ)": 1.89}, "band_edges_from_the_vacuum_eV": {"r²SCAN+rVV10": {"highest_filled": -6.31, "lowest_empty": -4.84}, "HSE06-D3(BJ)": {"highest_filled": -6.61, "lowest_empty": -4.72}}, "dipole_e_Å": -0.9}, {"state": "the arriving gas", "is": "an atom of H", "bonded_neighbours_Å": {"H81": "none"}, "loewdin_charges_e": {"H81": 0.0, "mean of all atoms": 0.0}, "moments_muB": {"molecule": 1.0, "H81": 1.0}}, {"state": "the adsorbed complex", "is": "a minimum off the path, the lowest that was found with the gas whole, which may lie at another site", "energy_eV": -0.07, "lengths_Å": {"H81–Cl74": 3.01, "H81–Cl77": 3.04}, "bonded_neighbours_Å": {"Cl74": "Ge50 2.16", "Cl77": "Si53 2.04", "H81": "none"}, "loewdin_charges_e": {"Cl74": -0.21, "Cl77": -0.16, "H81": -0.02, "mean of all atoms": 0.04}, "moments_muB": {"cell": 1.0, "H81": 0.89}, "gap_eV": {"r²SCAN+rVV10": 1.48, "HSE06-D3(BJ)": 1.89}, "dipole_e_Å": -0.92}, {"state": "the surface after the step", "is": "a minimum", "energy_eV": -0.73, "lengths_Å": {"Si49–H81": 1.62, "Si49–Ge41": 3.27}, "bonded_neighbours_Å": {"Ge41": "H81 1.73, Ge56 2.40, Ge33 2.42, Ge36 2.42", "Si49": "H81 1.62, Cl73 2.03, Si42 2.32, Ge52 2.43", "H81": "Si49 1.62, Ge41 1.73"}, "loewdin_charges_e": {"Ge41": 0.06, "Si49": 0.48, "H81": -0.07, "mean of all atoms": 0.04}, "moments_muB": {"cell": 1.0, "Ge41": 0.23, "Si49": 0.18}, "gap_eV": {"r²SCAN+rVV10": 0.18, "HSE06-D3(BJ)": 0.39}, "band_edges_from_the_vacuum_eV": {"r²SCAN+rVV10": {"highest_filled": -5.01, "lowest_empty": -4.83}, "HSE06-D3(BJ)": {"highest_filled": -5.11, "lowest_empty": -4.71}}, "dipole_e_Å": -0.86, "other_bonds_since_the_reactants": "Ge41–H81 formed"}]}, "structures": {"about": "Positions in Å of the reacting groups and the atoms that hold them, with the vacuum along +z. The minima and saddles are r²SCAN+rVV10's. The slab is periodic in its plane, so two bonded atoms may be printed a cell apart.", "the surface before the step": "Ge33 2.73 5.49 12.59; Ge36 5.54 2.77 12.37; Ge41 4.22 4.10 13.93; Si42 6.97 6.85 13.85; Si49 6.04 5.09 15.12; Ge52 7.76 3.32 15.13; Ge56 3.27 2.18 15.11; Cl73 5.56 5.62 17.04", "the surface after the step": "Ge33 2.66 5.51 12.52; Ge36 5.55 2.79 12.38; Ge41 3.94 3.91 13.80; Si42 7.06 6.89 13.87; Si49 6.47 5.23 15.39; Ge52 7.91 3.29 15.17; Ge56 3.19 2.06 15.14; Cl73 6.05 5.69 17.32; H81 5.02 4.78 14.84"}, "notes_on_the_results": {"doubts": ["The program warned of the electronic state or energy of the lowest product (changed spin).", "The program warned of the lowest product in RPBE (changed spin).", "The single point of the surface after the step has a force of 0.19 eV/Å, where the run that made its structure had 0.02.", "The program warned of the electronic state or energy of the surface after the step (changed spin)."]}, "run_times": ["search for the step's paths with the learned potential PET-MAD and D3(BJ), 2 runs (81 atoms): 1,022 to 1,114 s each on 16 vCPUs (AMD EPYC, Intel Xeon).", "starts for a second search with the learned potential PET-MAD and D3(BJ), 2 runs (81 atoms): 116 to 149 s each on 8 vCPUs (AMD EPYC).", "searches for saddles and their ends with a learned potential, and not DFT, 2 runs (81 atoms): 37 to 49 s each on one shared H100.", "single points on a second search's paths with the learned potential PET-MAD and D3(BJ), 2 runs (81 atoms): 29 to 34 s each on 4 vCPUs (AMD EPYC).", "r²SCAN+rVV10 relaxation, with the learned potential PET-MAD choosing the steps, 8 runs (80 to 81 atoms): 36 to 519 s each on 16 vCPUs (AMD EPYC, AMD EPYC 9755, Intel Xeon, Intel Xeon 6975P-C).", "r²SCAN+rVV10 single point, with a search for lower electronic states, 11 runs (80 to 81 atoms): 76 to 432 s each on 16 vCPUs (AMD EPYC, AMD EPYC 9755, Intel Xeon).", "r²SCAN+rVV10 relaxation of a molecule in the DFT code, with the learned potential PET-MAD choosing the steps (1 atoms): 36 s on 8 vCPUs (AMD EPYC).", "r²SCAN+rVV10 single point of a molecule in the DFT code, with a search for lower electronic states (1 atoms): 39 s on 8 vCPUs (AMD EPYC).", "r²SCAN+rVV10 search for saddles and their ends in the DFT code, with the learned potential PET-MAD choosing the steps, 2 runs (81 atoms): 2,491 to 6,896 s each on 16 vCPUs (AMD EPYC 9755, Intel Xeon).", "search for the lowest product with the learned potential PET-MAD and D3(BJ) (81 atoms): 102 s on 16 vCPUs (Intel Xeon).", "rev-vdW-DF2 single point of a molecule in the DFT code, with a search for lower electronic states (1 atoms): 11 s on 8 vCPUs (AMD EPYC).", "RPBE single point of a molecule in the DFT code, with a search for lower electronic states (1 atoms): 8 s on 8 vCPUs (AMD EPYC).", "HSE06-D3(BJ) single point of a molecule in the DFT code, with a search for lower electronic states (1 atoms): 8 s on 8 vCPUs (AMD EPYC).", "rev-vdW-DF2 single point, with a search for lower electronic states, 4 runs (80 to 81 atoms): 98 to 491 s each on 16 vCPUs (AMD EPYC, Intel Xeon).", "RPBE single point, with a search for lower electronic states, 4 runs (80 to 81 atoms): 56 to 233 s each on 16 vCPUs (AMD EPYC, Intel Xeon).", "HSE06-D3(BJ) single point, with a search for lower electronic states (80 atoms): 16 s on one H200.", "HSE06-D3(BJ) single point, with a search for lower electronic states, 2 runs (81 atoms): 474 to 804 s each on 16 vCPUs (AMD EPYC, Intel Xeon).", "r²SCAN+rVV10 force constants by finite differences in the DFT code, 7 runs (80 to 81 atoms): 644 to 2,380 s each on 16 vCPUs (AMD EPYC, Intel Xeon).", "r²SCAN+rVV10 force constants by finite differences in the DFT code (1 atoms): 29 s on 8 vCPUs (AMD EPYC).", "ωB97M-V single point, with a search for lower electronic states (81 atoms): 1,203 s on 16 vCPUs (AMD EPYC).", "rev-vdW-DF2 single points on 3 structures in the DFT code, with a search for lower electronic states (81 atoms): 233 s on 16 vCPUs (AMD EPYC).", "RPBE single points on 3 structures in the DFT code, with a search for lower electronic states (81 atoms): 662 s on 16 vCPUs (Intel Xeon).", "HSE06-D3(BJ) single points on 3 structures in the DFT code, with a search for lower electronic states (81 atoms): 83 s on one H100.", "single points of a molecule or a capped cluster in HSE06-D3(BJ), ωB97M-V, r²SCAN+rVV10, in a triple-zeta basis, in the DFT code, 5 runs (1 to 24 atoms): 4 to 213 s each on 8 vCPUs (AMD EPYC, Intel Xeon).", "search for open lines to the bond with the learned potential PET-MAD and D3(BJ) (81 atoms): 184 s on 16 vCPUs (AMD EPYC).", "r²SCAN+rVV10 search for a direct attack in the DFT code, with the learned potential PET-MAD choosing the steps, 5 runs (81 atoms): 964 to 10,959 s each on 16 vCPUs (AMD EPYC, Intel Xeon).", "search for an intact product with the learned potential PET-MAD and D3(BJ) (81 atoms): 148 s on 16 vCPUs (Intel Xeon).", "HSE06-D3(BJ) single point, with a search for lower electronic states (81 atoms): 22 s on one H100."]}